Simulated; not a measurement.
{"material": "amorphous SiO₂/largely crystalline HfO₂ with an oxide layer of 75% Eu and 25% La", "family": "dipole layers between amorphous silica and largely crystalline hafnia", "design": {"dopant": "Eu", "codopant": "La", "share": 25}, "added_cations_1e14_per_cm2": {"Eu": 5.44, "La": 1.81}, "method": "Learned potentials made this structure. NEP89 quenched the two films, and PET-MAD relaxed them, and then, with every mass set to 25 u, melted the middle of the stack at 5000 K, held it at 3200 K for 4.5 ps, cooled it to 1400 K in 9 ps and then to 100 K, and relaxed it. r²SCAN in VASP at 420 eV (PAW, Γ point, dipole correction) then relaxed it for up to 12 steps, towards 0.12 eV/Å. Atoms tagged 0 stayed where the potentials put them, and those tagged 2 moved as one body. A threshold shift is the vacuum step of a blank, which is the same stack with a layer of HfO₂, less this stack's. The learned potential is poor for open 4f shells, so it melted Y in place of Eu, and only the DFT relaxation tells the two apart. There Eu is trivalent, with its 4f electrons held in the core, so their levels are left out of the gap. Our DFT code has no PAW file of Eu, Gd or Yb with 4f in the core, so VASP calculated these cells. The undoped ones are our DFT code's.", "check_against_measurements": "This method missed its check: for six elements, differences between mean shifts were 0.32 V off, where 0.25 was allowed and predicting no change gives 0.44. That supports a large change's direction, and not its size. The other quantities are unchecked. No measured shift was compared for Eu.", "limits": "There is no silicon channel, gate metal or fixed charge, and the layer was put at the interface by hand. The potentials have no explicit long-range electrostatics. PET-MAD's energies favour large dipoles more than r²SCAN's do, so it probably exaggerates differences between layers. The slab's free faces can set its gap. The melt's height is fixed by an assumed volume for each oxide, which the added thickness mostly repeats.", "note": "This is one small glass. Its step scatters from glass to glass by 0.6 to 1.2 V, depending on the layer, so only the mean of many is a prediction. A state's shares are of its weight inside VASP's PAW spheres, and another division would give other shares.", "zero_of_the_shifts": "The blank only adds HfO₂ to HfO₂, which should shift nothing, yet its vacuum step lies 0.26 ± 0.05 V from that of the stack with no layer, for an unknown cause. So the zero of these shifts is unsure by about that much, and those from the blank were mostly more negative than the measured ones.", "threshold_shift_of_all_cells_V": {"mean": -0.453, "standard_error": 0.068, "cells": 128, "mean_from_the_stack_with_no_layer": -0.188}, "r2SCAN": {"vacuum_step_hafnia_less_silica_eV": -1.052, "slab_gap_eV": 3.834, "highest_filled_state_shares": {"Si": 0.01, "O": 0.95, "Hf": 0.0, "La": 0.0, "Eu": 0.05}, "lowest_empty_state_shares": {"Si": 0.01, "O": 0.12, "Hf": 0.06, "La": 0.7, "Eu": 0.12}, "threshold_shift_V": 0.431, "largest_force_left_eV_per_angstrom": 0.17, "dopants": {"Eu": {"effective_coordination_number": 5.39, "oxygen_bond_angstrom": 2.325, "share_of_its_oxygens_on_Si": 0.64, "share_of_its_oxygens_on_Hf": 0.4}, "La": {"effective_coordination_number": 5.05, "oxygen_bond_angstrom": 2.399, "share_of_its_oxygens_on_Si": 0.55, "share_of_its_oxygens_on_Hf": 0.64}}, "Si_O_Si_bridges": 40, "oxygens_on_one_Si": 16, "O_O_bonds": 0}, "structure_from_the_learned_potentials": {"cell_angstrom": [10.5, 10.5, 30.0], "elements": "Si O O Si Si O O O O Si O O O Si O Si O Si O O O O Si O Si Si Si Si O O Si O O O Si Si Si Si O O O O Si O O O Si O O O O O O O O Si O O O O O O O O O Si O Si O Si O Si O O O Hf O O Hf O Hf Hf Hf O O Hf Hf O Hf O O O Hf O Hf O O O O O Hf Hf O O Hf O Hf O O O O O O Hf Hf O O Hf O O O O O Hf O Hf O O O Hf O Hf O O O Hf Hf O O Hf O O O O O O O La O Eu Eu Eu Eu O O O O La O O O O Eu Eu", "tags": "01111010111010101101110001110011001101001000010100111111110111100010000121221121212121122221121111212221221111211112212212112222221221121211212111111111111111111111", "positions_angstrom": [[6.169, 8.598, 8.792], [0.282, 0.168, 11.903], [9.897, 3.134, 10.061], [9.454, 10.127, 11.215], [8.616, 8.103, 14.036], [3.147, 6.063, 7.033], [2.992, 5.52, 11.242], [7.966, 6.501, 6.29], [5.748, 8.164, 10.395], [7.681, 0.272, 13.519], [8.644, 2.158, 16.563], [3.481, 0.656, 8.453], [6.653, 2.483, 12.474], [1.668, 5.991, 7.723], [6.25, 0.462, 14.274], [1.436, 3.488, 6.424], [10.125, 8.088, 13.432], [7.973, 3.047, 13.252], [7.749, 8.847, 8.983], [5.132, 5.861, 17.329], [5.285, 1.226, 10.467], [1.568, 7.583, 11.77], [9.06, 3.06, 6.77], [9.16, 4.525, 7.414], [2.323, 1.757, 8.64], [10.232, 3.989, 11.386], [4.253, 5.1, 12.151], [1.672, 6.305, 10.78], [2.502, 4.258, 5.411], [5.231, 5.897, 5.633], [8.666, 7.742, 9.735], [7.307, 7.725, 13.066], [0.892, 1.212, 9.162], [1.892, 6.64, 9.203], [6.552, 7.28, 11.594], [8.841, 3.667, 15.964], [6.396, 6.218, 6.777], [1.204, 7.582, 13.369], [6.425, 4.864, 7.714], [9.197, 1.808, 7.803], [8.713, 7.326, 15.448], [5.918, 7.503, 7.632], [6.14, 3.351, 7.137], [2.119, 2.193, 7.088], [5.834, 2.175, 8.207], [2.739, 2.559, 9.968], [3.899, 4.96, 6.06], [2.311, 8.414, 14.232], [10.445, 3.09, 5.829], [4.702, 3.563, 6.388], [2.159, 1.886, 17.506], [0.89, 3.299, 12.3], [0.289, 5.446, 10.964], [8.875, 3.986, 12.29], [5.439, 6.24, 12.146], [5.206, 2.248, 11.731], [4.813, 3.778, 11.421], [8.978, 0.644, 10.046], [7.493, 2.953, 6.254], [3.775, 4.885, 13.693], [7.831, 6.762, 10.749], [9.697, 8.632, 10.594], [8.638, 1.605, 13.682], [9.209, 6.753, 8.621], [0.376, 6.528, 6.802], [5.028, 0.92, 8.871], [8.035, 10.119, 12.085], [9.854, 1.72, 9.285], [5.696, 10.062, 8.371], [9.309, 6.097, 7.172], [1.32, 4.409, 7.784], [3.382, 2.906, 17.188], [7.311, 10.137, 22.772], [9.094, 6.239, 20.676], [2.057, 2.402, 24.537], [5.561, 3.773, 23.062], [3.676, 8.871, 18.951], [3.902, 3.54, 18.66], [3.813, 6.357, 24.165], [5.578, 1.0, 20.686], [2.061, 3.772, 23.064], [5.524, 10.004, 19.151], [9.06, 9.023, 23.064], [7.402, 8.636, 19.001], [5.564, 5.212, 24.588], [7.288, 2.101, 20.45], [0.302, 7.473, 20.423], [7.309, 7.611, 22.58], [0.313, 6.358, 24.165], [0.308, 7.61, 22.58], [9.061, 7.653, 24.538], [5.554, 8.766, 20.881], [2.163, 10.439, 18.648], [5.562, 10.462, 24.587], [1.621, 5.282, 18.256], [7.234, 3.529, 19.0], [2.208, 6.273, 19.88], [10.398, 6.353, 18.515], [2.058, 7.652, 24.54], [0.396, 8.893, 18.973], [2.06, 9.022, 23.066], [7.312, 6.358, 24.164], [3.806, 7.61, 22.581], [9.134, 9.86, 17.128], [0.311, 1.109, 24.162], [0.311, 10.136, 22.774], [0.397, 2.295, 20.386], [7.319, 6.045, 18.934], [0.162, 0.968, 18.715], [5.317, 6.284, 20.367], [0.307, 2.36, 22.578], [1.995, 8.602, 21.03], [0.315, 3.791, 18.86], [8.985, 4.787, 19.154], [7.321, 7.358, 20.523], [9.061, 10.461, 24.588], [3.804, 2.36, 22.578], [5.614, 4.793, 19.056], [0.312, 4.887, 22.775], [2.062, 10.461, 24.588], [2.059, 0.98, 20.44], [5.558, 2.403, 24.533], [9.058, 1.051, 20.653], [3.704, 7.597, 20.483], [2.064, 5.21, 24.589], [3.811, 1.109, 24.163], [9.058, 2.403, 24.534], [3.811, 4.886, 22.774], [5.558, 7.653, 24.536], [9.061, 3.774, 23.062], [8.61, 4.825, 17.042], [7.312, 1.11, 24.161], [3.81, 10.136, 22.774], [9.091, 3.543, 20.855], [2.101, 3.437, 20.938], [5.56, 9.024, 23.063], [3.795, 2.19, 20.447], [7.306, 2.362, 22.577], [5.446, 3.565, 20.866], [9.111, 10.114, 19.223], [9.062, 5.212, 24.588], [9.109, 8.764, 20.896], [7.312, 4.889, 22.772], [5.792, 9.468, 17.081], [4.054, 1.573, 12.692], [7.817, 3.853, 14.658], [8.349, 9.67, 14.558], [6.964, 7.273, 17.018], [4.49, 2.262, 16.212], [1.665, 3.905, 14.308], [0.198, 8.182, 16.821], [7.306, 0.433, 16.471], [1.939, 1.5, 11.721], [7.274, 0.703, 18.773], [1.968, 1.688, 14.527], [10.408, 3.536, 15.503], [1.543, 9.926, 16.753], [3.45, 6.602, 15.39], [2.625, 4.26, 16.556], [1.313, 6.102, 14.073], [1.912, 6.783, 16.954], [4.033, 0.854, 18.773], [0.33, 1.333, 16.376], [3.902, 0.793, 14.763]]}, "structure_after_r2SCAN": {"cell_angstrom": [10.5, 10.5, 30.0], "elements": "Si O O Si Si O O O O Si O O O Si O Si O Si O O O O Si O Si Si Si Si O O Si O O O Si Si Si Si O O O O Si O O O Si O O O O O O O O Si O O O O O O O O O Si O Si O Si O Si O O O Hf O O Hf O Hf Hf Hf O O Hf Hf O Hf O O O Hf O Hf O O O O O Hf Hf O O Hf O Hf O O O O O O Hf Hf O O Hf O O O O O Hf O Hf O O O Hf O Hf O O O Hf Hf O O Hf O O O O O O O La O Eu Eu Eu Eu O O O O La O O O O Eu Eu", "tags": "01111010111010101101110001110011001101001000010100111111110111100010000121221121212121122221121111212221221111211112212212112222221221121211212111111111111111111111", "positions_angstrom": [[6.169, 8.598, 8.792], [0.153, 0.102, 11.958], [9.854, 3.158, 9.998], [9.372, 10.084, 11.183], [8.562, 8.124, 13.92], [3.147, 6.063, 7.033], [2.865, 5.5, 11.309], [7.966, 6.501, 6.29], [5.703, 8.169, 10.364], [7.526, 0.254, 13.359], [8.417, 2.202, 16.432], [3.481, 0.656, 8.453], [6.55, 2.443, 12.384], [1.668, 5.991, 7.723], [6.068, 0.357, 14.05], [1.436, 3.488, 6.424], [10.143, 8.195, 13.496], [7.846, 3.04, 13.139], [7.749, 8.847, 8.983], [4.933, 5.799, 17.122], [5.239, 1.206, 10.459], [1.519, 7.65, 11.706], [9.06, 3.06, 6.77], [9.16, 4.525, 7.414], [2.323, 1.757, 8.64], [10.125, 4.044, 11.316], [4.176, 5.101, 12.158], [1.603, 6.33, 10.771], [2.502, 4.258, 5.411], [5.231, 5.897, 5.633], [8.62, 7.7, 9.73], [7.306, 7.706, 12.918], [0.892, 1.212, 9.162], [1.892, 6.64, 9.203], [6.485, 7.238, 11.516], [8.63, 3.7, 15.824], [6.396, 6.218, 6.777], [1.239, 7.744, 13.312], [6.425, 4.864, 7.714], [9.197, 1.808, 7.803], [8.569, 7.285, 15.293], [5.918, 7.503, 7.632], [6.14, 3.351, 7.137], [2.119, 2.193, 7.088], [5.834, 2.175, 8.207], [2.729, 2.605, 9.931], [3.899, 4.96, 6.06], [2.395, 8.649, 14.049], [10.445, 3.09, 5.829], [4.702, 3.563, 6.388], [1.897, 1.807, 17.31], [0.769, 3.353, 12.224], [0.183, 5.516, 10.936], [8.748, 3.988, 12.182], [5.358, 6.237, 12.091], [5.075, 2.22, 11.713], [4.702, 3.765, 11.438], [8.989, 0.614, 10.001], [7.493, 2.953, 6.254], [3.742, 4.909, 13.71], [7.726, 6.675, 10.64], [9.629, 8.564, 10.636], [8.494, 1.587, 13.601], [9.209, 6.753, 8.621], [0.376, 6.528, 6.802], [5.028, 0.92, 8.871], [7.897, 10.108, 11.936], [9.854, 1.72, 9.285], [5.696, 10.062, 8.371], [9.309, 6.097, 7.172], [1.32, 4.409, 7.784], [3.175, 2.766, 17.011], [7.021, 10.09, 22.501], [8.82, 6.209, 20.451], [1.767, 2.354, 24.266], [5.271, 3.726, 22.791], [3.402, 8.804, 18.711], [3.708, 3.433, 18.463], [3.523, 6.309, 23.894], [5.293, 0.948, 20.45], [1.771, 3.724, 22.793], [5.231, 9.943, 18.922], [8.77, 8.976, 22.794], [7.131, 8.59, 18.762], [5.274, 5.164, 24.317], [7.002, 2.048, 20.204], [0.031, 7.422, 20.186], [7.019, 7.564, 22.31], [0.023, 6.311, 23.894], [0.018, 7.563, 22.309], [8.771, 7.606, 24.267], [5.272, 8.718, 20.628], [1.88, 10.371, 18.443], [5.272, 10.414, 24.316], [1.39, 5.153, 18.132], [6.973, 3.48, 18.769], [1.94, 6.205, 19.721], [10.181, 6.261, 18.341], [1.768, 7.604, 24.269], [0.12, 8.833, 18.74], [1.77, 8.975, 22.795], [7.022, 6.311, 23.893], [3.516, 7.563, 22.31], [8.867, 9.838, 16.924], [0.021, 1.062, 23.891], [0.021, 10.089, 22.503], [0.11, 2.229, 20.135], [7.044, 5.987, 18.75], [-0.094, 0.884, 18.5], [5.018, 6.245, 20.114], [0.017, 2.312, 22.307], [1.713, 8.578, 20.761], [0.011, 3.705, 18.629], [8.722, 4.752, 18.959], [7.046, 7.323, 20.281], [8.771, 10.414, 24.317], [3.514, 2.312, 22.308], [5.369, 4.732, 18.859], [0.022, 4.84, 22.504], [1.772, 10.413, 24.318], [1.784, 0.951, 20.202], [5.268, 2.356, 24.262], [8.775, 1.017, 20.393], [3.416, 7.541, 20.242], [1.774, 5.163, 24.319], [3.521, 1.062, 23.892], [8.768, 2.356, 24.263], [3.521, 4.839, 22.504], [5.268, 7.605, 24.265], [8.771, 3.726, 22.791], [8.354, 4.876, 16.872], [7.022, 1.062, 23.89], [3.52, 10.088, 22.504], [8.801, 3.498, 20.623], [1.816, 3.403, 20.656], [5.27, 8.976, 22.793], [3.523, 2.119, 20.215], [7.016, 2.315, 22.307], [5.189, 3.514, 20.632], [8.844, 10.071, 18.983], [8.772, 5.164, 24.317], [8.827, 8.722, 20.64], [7.022, 4.841, 22.501], [5.481, 9.384, 16.845], [3.927, 1.519, 12.644], [7.621, 3.871, 14.513], [8.228, 9.672, 14.404], [6.796, 7.233, 16.816], [4.257, 2.068, 16.047], [1.555, 3.956, 14.234], [-0.003, 8.05, 16.586], [7.0, 0.469, 16.255], [1.813, 1.496, 11.706], [6.977, 0.644, 18.572], [1.743, 1.637, 14.321], [10.195, 3.601, 15.354], [1.354, 9.85, 16.532], [3.402, 6.604, 15.405], [2.444, 4.163, 16.436], [1.329, 6.292, 14.071], [1.774, 6.67, 16.892], [3.746, 0.776, 18.567], [0.052, 1.251, 16.094], [3.576, 0.45, 14.638]]}, "run_times": ["melt and quench of 2 cells with the learned potential PET-MAD, 64 runs (164 atoms): 1,841 to 7,386 s each on 4 vCPUs (AMD EPYC, Intel Xeon).", "r²SCAN relaxation in VASP, 128 runs (164 atoms): 1,684 to 7,032 s each on 16 vCPUs (AMD EPYC, Intel Xeon).", "HSE06 single point in VASP, 4 runs (164 atoms): 1,469 to 5,395 s each on 16 vCPUs (AMD EPYC, Intel Xeon)."]}